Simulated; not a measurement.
{"formula": "CsRb3Os2O8", "space_group": "P-3m1", "property": "relaxed structure and formation energy", "method": {"name": "r²SCAN", "program": "dft", "known_error": "On oxides and halides in our tests, it missed measured formation enthalpies by 0.07 eV per atom and volumes by 1% on average. Its competing phases and elements may have used any of our builds. Put on one zero, their energies agreed within 0.13 meV per atom in nine of ten, but about one magnetic run in fifty ended in another state."}, "notes": ["A learned potential took the relaxation's first steps, and DFT finished it. No distortion of lower symmetry was looked for, except any that an order of spins or orbitals brings, so the crystal may be unstable against one.", "The values with spin–orbit coupling rest on a further run, with no atom moved and the spins started along c. All the others leave it out.", "The hull is built from a list of measured and predicted phases of these elements, in the same method. Most of those were relaxed by a learned potential and then loosely by DFT, which in a few left the potential's cell as it was.", "In our tests the cohesive energies of 22 transition metals missed by 0.4 eV per atom on average, and a compound carries its elements' errors in proportion.", "A label such as Rb1 counts that element's sites, in the structure's order.", "The formation energy is relative to bcc Cs, bcc Rb, hcp Os and O₂ molecules.", "Our list of phases has no other structure of this formula, so none was compared.", "Its gap is called direct or indirect in the zone of the magnetic cell, which is twice as large as the crystal's primitive cell and folds its bands.", "With spin–orbit coupling a gap in r²SCAN is usually too narrow, so it needn't be nearer the real one than the gap without.", "The magnetic orders were compared without spin–orbit coupling, which is strong on Os, and can change which is lowest.", "r²SCAN can choose the wrong magnetic order, or give one to a crystal that really has none."], "caution": "Some of these results are doubtful; see the notes after them.", "values": {"formation_energy_eV_per_atom": -1.469, "energy_above_hull_meV_per_atom": 89, "cohesive_energy_eV_per_atom": 4.46, "band_gap_eV": 1.33, "gap_is_direct": false, "least_direct_gap_eV": 1.36, "density_g_per_cm3": 4.82, "volume_Å3_per_atom": 22.08, "magnetic_order": "antiferromagnetic", "kind_of_order_is_decided_in_this_method": true, "net_moment_μB_per_formula_unit": 0.0, "formation_energy_with_spin_orbit_eV_per_atom": -1.47, "band_gap_with_spin_orbit_eV": 1.19, "dimensions_of_bonding": 3, "is_polar": false, "nearest_neighbours_Å": {"Os–O": 1.77, "Rb–O": 2.63, "Cs–O": 2.9}, "neighbours": {"Cs": "6 O at 2.90 Å", "Rb1": "12 O (6 at 3.08 and 6 at 3.65 Å)", "Rb2": "7 O (1 at 2.63 and 6 at 3.19 Å)", "Os": "4 O (1 at 1.77 and 3 at 1.80 Å) [OsO₄ tetrahedron, angles 106 to 113°]", "O1": "1 Os at 1.77 Å and 4 Rb (1 at 2.63 and 3 at 3.65 Å)", "O2": "1 Os at 1.80 Å, 1 Cs at 2.90 Å and 3 Rb (1 at 3.08 and 2 at 3.19 Å)"}, "shortest_distances_of_other_pairs_Å": {"Rb–Os": 3.81}, "lowest_mixture_of_other_formulas": [{"formula": "Rb2OsO4", "space_group": "Cmc2_1", "share_of_atoms": 0.75, "formation_energy_eV_per_atom": -1.563, "structure_is_from": "our own calculations"}, {"formula": "Cs2OsO4", "space_group": "Pnma", "share_of_atoms": 0.25, "formation_energy_eV_per_atom": -1.543, "structure_is_from": "our own calculations"}], "energy_above_that_mixture_meV_per_atom": 89}, "structure": {"cell": {"a": 6.327, "c": 8.915}, "sites": [["Cs", "1a", 0, 0, 0], ["Rb", "1b", 0, 0, 0.5], ["Rb", "2d", "1/3", "2/3", 0.1919], ["Os", "2d", "1/3", "2/3", 0.6856], ["O", "2d", "1/3", "2/3", 0.487], ["O", "6i", 0.1819, 0.8181, 0.7637]], "relaxed_in": "r²SCAN", "before_relaxation": {"source": "a calculated one from the Alexandria database", "space_group": "P-3m1", "cell": {"a": 6.526, "c": 8.967}, "sites": [["Cs", "1a", 0, 0, 0], ["Rb", "1b", 0, 0, 0.5], ["Rb", "2d", "1/3", "2/3", 0.1964], ["Os", "2d", "1/3", "2/3", 0.6922], ["O", "2d", "1/3", "2/3", 0.4923], ["O", "6i", 0.1839, 0.8161, 0.7688]]}}, "notes_on_the_results": {"notes": ["Without a U, the gap in r²SCAN of a compound with moments on an open d shell can be several times too narrow."]}, "run_times": {"relaxation_and_ground_state": ["The learned potential PET-MAD, first guess at the structure, which DFT may not use (14 atoms): 12 s on 4 vCPUs (AMD EPYC).", "r²SCAN single point, 6 runs (14 atoms): from 11 s (36 k-points, light settings) to 28 s (144 k-points, spin-polarised) on 4 vCPUs (Intel Xeon), summing to 1.7 min.", "r²SCAN single point, 7 runs (28 atoms, spin-polarised): from 6 s (32 k-points, light settings) to 22 s (72 k-points) on 16 vCPUs, summing to 93 s.", "r²SCAN relaxation (14 atoms, 36 k-points, spin-polarised, 7 steps): 9 s on 16 vCPUs (Intel Xeon).", "r²SCAN single point with band energies, 4 runs (28 atoms, spin-polarised): from 18 s (12 k-points, bands at 15 k-points) to 80 s (72 k-points, bands at 50 k-points) on 16 vCPUs (Intel Xeon), summing to 3.2 min.", "r²SCAN+SOC single point with band energies, 2 runs (28 atoms, 12 k-points): 71 s (bands at 15 k-points) and 73 s (with a search for the band edges over many further k-points) on 16 vCPUs (Intel Xeon).", "Together these used 2.1 vCPU-hours."]}}